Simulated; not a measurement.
{"formula": "CmCoH6", "space_group": "R-3m", "property": "magnetocrystalline anisotropy and orbital moments", "method": {"name": "r²SCAN with spin–orbit coupling, in the projected form, self-consistently", "program": "dft", "known_error": "On insulators with first-row d³ or high-spin d⁵ ions in our tests, it missed the measured anisotropy by up to 0.35 meV per magnetic atom. On eight of those in the DFT code, second variation missed by up to 0.13 meV, which was half of that crystal's measured value, and gave the wrong sign for one with a tiny anisotropy. r²SCAN has no unique form for spins that can tilt. On 60 random magnets with small cells, in the DFT code but with older PAW data and coarser k-meshes, the spin–orbit part in its multicollinear form, which we trust less, differed from the projected form's by a median of 21%, and had the other sign for 6."}, "notes": ["These values belong to the calculated collinear order, which may well not be the real one, and another order would have others.", "The anisotropy is for 0 K, and includes the dipolar energy.", "The remaining notes are on the crystal's structure and ground state.", "Nearly all the compounds of Cm from which the hull is built are copies of like elements' compounds, so a missing competing phase is likelier than usual.", "The gap in r²SCAN is typically 20 to 30% too narrow, by our tests.", "With spin–orbit coupling a gap in r²SCAN is usually too narrow, so it needn't be nearer the real one than the gap without.", "r²SCAN can choose the wrong magnetic order, or give one to a crystal that really has none."], "caution": "The crystal's structure or ground state is in some doubt; see the notes after the results.", "structure": {"cell": {"a": 4.378, "c": 11.18}, "sites": [["Cm", "3a", 0, 0, 0], ["Co", "3b", 0, 0, 0.5], ["H", "18h", 0.1671, 0.8329, 0.241]], "relaxed_in": "r²SCAN", "starting_structure": "a guess, made by putting other elements into another crystal's structure, with its cell estimated from like compounds, by learned potentials and a fit to DFT's volumes"}, "values": {"anisotropy_constant_MJ_per_m3": 2.51, "anisotropy_energy_meV_per_magnetic_atom": 0.97, "easy_axis": "c", "direction_is_clear_of_the_known_error": true}, "ground_state": {"method": "r²SCAN", "program": "dft", "energy_above_hull_meV_per_atom": 0, "magnetic_order": "ferromagnetic", "kind_of_order_is_decided_in_this_method": false}, "notes_on_the_results": {"notes": ["The anisotropy is from self-consistent runs with spin–orbit coupling, which is too strong in a 5f shell for second variation. In r²SCAN, without the coupling, the spin moments within atomic spheres are Cm 6.48, Co 0.09 μB. Without spin–orbit coupling, and on a rough k-mesh, the gap is about 1.2 eV. With the coupling, the narrowest in the self-consistent runs is 1.01 eV.", "The easy axis is c. Spins at right angles to it, along a, cost 0.97 meV per magnetic atom more, so K = 2.51 MJ/m³, to within about 0.01 from the k-points.", "The half-filled 5f shell's orbital moment isn't found here, so no magnetisation, anisotropy field or hardness is given. None of our tests had such a shell.", "The dipolar part is summed over the spin density of the run without spin–orbit coupling. It leaves out each atom's field on itself, taking an atom to be all the points that lie nearest to it. With touching spheres as the atoms, it would be −0.01 meV per magnetic atom, in place of −0.02.", "In its projected form, r²SCAN sees the spin density only along the direction that is being tested, so a tilt of the spins away from that direction has no exchange field.", "The finest k-mesh has 448 points, with a smearing of 0.05 eV. The directions are compared by their free energies at that smearing. The PAW data and the cutoff, of 561 eV, are the defaults of the DFT code.", "The remaining notes are on the crystal's structure and ground state.", "The magnetic order is undecided, since the lowest states are too close to rank with confidence.", "The gap depends on the order: in r²SCAN and on the same k-points, another state, with opposed spins and no net moment, has a gap that is 0.67 eV wider."]}, "run_times": {"this_property": ["r²SCAN single point (8 atoms, 200 k-points, spin-polarised): 12 s on 8 vCPUs (Intel Xeon).", "NumPy and SciPy, dipolar sum over the spin density: 5 s on 8 vCPUs (Intel Xeon).", "r²SCAN single point with force-theorem magnetic anisotropy, continued from the converged state (8 atoms, 200 k-points, spin-polarised): 44 s on 8 vCPUs (Intel Xeon).", "r²SCAN+SOC single point, 4 runs (8 atoms, non-collinear): from 17 s (200 k-points) to 54 s (448 k-points) on 8 vCPUs (Intel Xeon), summing to 2.1 min.", "Together these used 25 vCPU-minutes."]}}